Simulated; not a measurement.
{"formula": "Cu2ZnTe3", "space_group": "Cc", "property": "electric field gradients and quadrupole couplings", "method": {"name": "r²SCAN+rVV10", "program": "dft", "known_error": "In our tests on 74 crystals, 83 quadrupole couplings of various elements lay typically 10% from the measured ones, and within 25% four times in five, though small ones can be far off."}, "notes": ["The gradients are for atoms at rest. Vzz is the tensor's principal value of largest size. A coupling is the size of eQVzz/h, for the isotope's tabulated quadrupole moment Q (Stone, IAEA, INDC(NDS)-0833, 2021). A site's number counts its element's sites in the structure's order.", "Spin–orbit coupling is left out, which can move the gradients at and beside Te. In our tests it moved some heavy elements' by next to nothing, and Bi's in Bi₂Se₃ by over half."], "caution": "Some of these results are doubtful; see the notes after them.", "structure": {"cell": {"a": 7.248, "b": 12.438, "c": 7.241, "beta": 109.67}, "sites": [["Cu", "4a", 0, 0.0825, 0], ["Cu", "4a", 0.0031, 0.2482, 0.5005], ["Zn", "4a", 0.0024, 0.4147, 0.0027], ["Te", "4a", 0.3706, 0.088, 0.1203], ["Te", "4a", 0.3724, 0.2561, 0.631], ["Te", "4a", 0.3853, 0.4172, 0.1309]], "relaxed_in": "r²SCAN+rVV10", "starting_structure": "a calculated one from the Alexandria database"}, "values": {"sites": {"Cu1": {"Vzz_1e21_V_per_m2": -1.1, "asymmetry": 0.3, "Vzz_axis": "towards a neighbouring Te", "isotope": "63Cu", "quadrupole_coupling_size_MHz": 5.87, "highest_NQR_line_MHz": 2.98}, "Cu2": {"Vzz_1e21_V_per_m2": -0.56, "asymmetry": 0.41, "Vzz_axis": "towards a neighbouring Te", "isotope": "63Cu", "quadrupole_coupling_size_MHz": 2.97, "highest_NQR_line_MHz": 1.52}, "Zn": {"Vzz_1e21_V_per_m2": null}, "Te1": {"Vzz_1e21_V_per_m2": null}, "Te2": {"Vzz_1e21_V_per_m2": null}, "Te3": {"Vzz_1e21_V_per_m2": null}}}, "ground_state": {"method": "r²SCAN+rVV10", "program": "dft", "energy_above_hull_meV_per_atom": 49, "magnetic_order": "none"}, "notes_on_the_results": {"notes": ["In 10²¹ V/m², Vzz comes out as −0.21 (asymmetry 0.52) at Zn, +2.34 (asymmetry 0.27) at Te1, −1.44 (asymmetry 0.55) at Te2 and −0.94 (asymmetry 0.69) at Te3. That isn't given as a value, since it changes much with the k-points.", "At Cu1, a coarser mesh of k-points changes the gradient by 17%.", "At Cu2, a coarser mesh of k-points changes the gradient by 17%.", "By Löwdin's projections, Cu1's d orbitals hold 9.71 electrons, and dxy + dx²−y² − (dxz + dyz)/2 − dz² is −0.02, with z along the axis of Vzz; Cu2's d orbitals hold 9.72 electrons, and dxy + dx²−y² − (dxz + dyz)/2 − dz² is −0.01, with z along the axis of Vzz. These counts move charge from anions to cations, so they compare only between sites with like neighbours, and to about 0.03 electron. A positive imbalance makes Vzz more positive, but uneven p orbitals, which aren't counted, often outweigh it."]}, "run_times": {"this_property": ["r²SCAN+rVV10 single point with electric field gradients, 2 runs (12 atoms): 40 s (288 k-points) and 77 s (600 k-points) on 16 vCPUs (Intel Xeon).", "r²SCAN+rVV10 single point (12 atoms, 288 k-points): 73 s on 16 vCPUs (Intel Xeon).", "Together these used 51 vCPU-minutes."]}}